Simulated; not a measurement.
{"formula": "Zn3Fe4Mo6O24", "space_group": "P-1", "property": "band gap", "method": {"name": "HSE06, without phonons or spin–orbit coupling", "program": "dft", "known_error": "In our tests on 44 magnetic insulators of 3d metals, HSE06 missed the measured gap, mostly an edge of absorption, by 0.7 eV on average, and was usually too wide."}, "notes": ["The least direct gap is taken within one spin.", "HSE06's band edges were sought on its k-mesh, at points where the ground state's bands lie at or near their edges, and where its own levels pointed to a narrower gap. So a place that symmetry doesn't fix is usually taken from those bands, and is only rough.", "An atomic sphere holds only a third to three quarters of a 4d or 5d ion's spin.", "Coordinates of k are in the reciprocal axes of the conventional cell.", "The remaining notes are on the crystal's structure and ground state.", "The gap in r²SCAN+U may be too narrow, but a U on Mo or W can also open a gap in a crystal that is really a metal.", "r²SCAN+U can choose the wrong magnetic order, or give one to a crystal that really has none."], "caution": "Some of these results are doubtful; see the notes after them.", "values": {"band_gap_eV": 1.59, "gap_type": "indirect", "valence_top_at": "zone-boundary point k = (−0.5, 0.5, 0.5)", "conduction_bottom_at": "near k = (0.16, 0.24, 0.02)", "least_direct_gap_eV": 1.65, "least_direct_gap_at": "near k = (0.23, 0.34, −0.09)", "sizes_of_the_largest_moments_within_atomic_spheres_μB": {"Fe": 3.44, "Mo": 0.38}}, "structure": {"cell": {"a": 7.084, "b": 8.053, "c": 9.981, "alpha": 102.99, "beta": 104.14, "gamma": 103.19}, "sites": [["Zn", "1a", 0, 0, 0], ["Zn", "2i", 0.2814, 0.7815, 0.2753], ["Fe", "2i", 0.0539, 0.7249, 0.5056], ["Fe", "2i", 0.3764, 0.4473, 0.1084], ["Mo", "2i", 0.1032, 0.5907, 0.8299], ["Mo", "2i", 0.2258, 0.1727, 0.7803], ["Mo", "2i", 0.4026, 0.2271, 0.3929], ["O", "2i", 0.0118, 0.2554, 0.6965], ["O", "2i", 0.0752, 0.5768, 0.6462], ["O", "2i", 0.1315, 0.8124, 0.9185], ["O", "2i", 0.1276, 0.5268, 0.1462], ["O", "2i", 0.1691, 0.9589, 0.6593], ["O", "2i", 0.206, 0.1933, 0.969], ["O", "2i", 0.2373, 0.2696, 0.4903], ["O", "2i", 0.2799, 0.0167, 0.2545], ["O", "2i", 0.3246, 0.5294, 0.9097], ["O", "2i", 0.3631, 0.769, 0.4814], ["O", "2i", 0.4438, 0.3859, 0.3011], ["O", "2i", 0.4953, 0.2751, 0.7959]], "relaxed_in": "r²SCAN+U (U = 2.5 eV on Fe and 2.7 eV on Mo)", "starting_structure": "a calculated one from the Materials Project"}, "ground_state": {"method": "r²SCAN+U", "program": "dft", "energy_above_hull_meV_per_atom": 87, "band_gap_eV": 1.21, "magnetic_order": "ferrimagnetic", "kind_of_order_is_decided_in_this_method": false}, "notes_on_the_results": {"notes": ["Both edges belong to the minority spin.", "HSE06 can hold up moments and open a false gap in a compound of a 4d or 5d metal that is really a metal, as many ruthenates and molybdates are.", "The remaining notes are on the crystal's structure and ground state.", "Started from a learned potential's guess instead, DFT relaxes the crystal into another form, with space group P-1 and 13.06 Å³ per atom, which is 13 meV per atom lower, and which the energy above the hull doesn't count.", "The magnetic order is undecided, since the lowest states are too close to rank with confidence.", "The gap depends on the order: in r²SCAN+U and on the same k-points, another state, with opposed spins and no net moment, has a gap that is 0.05 eV wider."]}, "run_times": {"this_property": ["HSE06 single point with band energies, 2 runs (37 atoms, 18 k-points, bands at 8 k-points, spin-polarised): 2.9 to 5.4 min each on 32 vCPUs (Intel Xeon).", "PBEsol+U single point, 2 runs (37 atoms, 6 k-points, spin-polarised): 25 to 59 s each on 4 vCPUs (Intel Xeon).", "PBEsol+U search for the lowest filling of the orbitals (37 atoms, 6 k-points, spin-polarised, light settings): 11 min on 4 vCPUs (Intel Xeon).", "Together these used 5.2 vCPU-hours."]}}